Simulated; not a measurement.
{"reaction": "PH2(OMe) → PH2 + OMe", "what": "Loss of OMe from methoxyphosphine as a radical, in the gas", "ligands": {"OMe": "methoxo"}, "about": "Each species is calculated as one uncharged molecule in vacuum, in its lowest form found, whatever its form in a real solid, liquid or vapour. Molecules are chosen to fill series, and some have never been made.", "series": ["Loss of OMe from MH2(OMe) as a radical, in the gas", "Loss of X from PH2X as a radical, in the gas", "Loss of OMe from P(OMe)Z2 as a radical, in the gas"], "method": {"program": "The DFT code, in Gaussian basis sets, with all electrons and scalar relativity (X2C).", "structures": "Shapes, conformers and spins were searched with the learned potential OrbMol-v2. The lowest few of each spin were then relaxed in PBE0-D3(BJ), which also gave the harmonic vibrations. That used x2c-TZVPPall on C and H, and the energies' basis on other atoms.", "energies": "Single points on those structures, each with a search for lower electronic states, in x2c-TZVPPall (quadruple zeta from K on) with added diffuse functions, and with no counterpoise correction. Open shells are unrestricted, and so is a singlet where that lowers it. Each species has the spin that is lowest in ωB97M-V, which is the main method. ωB97M(2) is a double hybrid.", "CCSD(T)": "On restricted Hartree–Fock orbitals, in x2c-TZVPPall, plus MP2's change on going to x2c-QZVPPall with added diffuse functions. Hf to Hg instead have cc-pwCVTZ-PP and cc-pwCVQZ-PP, with core potentials. The valence is correlated, with any shells just under it, and the rest is frozen. It isn't extrapolated to a complete basis.", "thermal_terms": "An ideal gas at 1 bar, of rigid rotors with PBE0-D3(BJ)'s unscaled harmonic vibrations. The entropy of modes under about 100 cm⁻¹ is damped by Grimme's formula. Only one conformer counts, so entropies and free energies of floppy molecules are rough. All the methods share these terms, and the spin–orbit shift.", "charges_and_bond_orders": "Intrinsic charges and spin populations come from the DFT code's own form of intrinsic atomic orbitals, and bond orders are Wiberg–Mayer indices in similar orbitals.", "spin_orbit_coupling": "Only degenerate radicals' first-order lowering is counted, from their PBE0 orbitals, or for a free atom from the DFT code's built-in PBE atom."}, "check_against_measurements": "This reaction counts as unchecked, as the check had too few cases like it. On 36 measured main-group bond enthalpies (nearly all to H, halogens or alkyls, and none of them to Ga or In), ωB97M-V is off by a mean of 10 kJ/mol (3.1%), and passes the marks that were set beforehand.", "check_of_the_search": "Of 139 random reactions that were searched again, with 2.5 times the effort and other random starts, 0 of 263 species and 2 of 32 saddles came out over 4 kJ/mol lower. The largest fall in a barrier was 41 kJ/mol (13%). The reaction enthalpies moved by a mean of 0.1 kJ/mol (0.04%). That leaves out 1 whose repeat hadn't ended.", "products_less_reactants": {"enthalpy_at_298_K_kJ_per_mol": {"ωB97M-V": 331.6, "PBE0-D3(BJ)": 311.2, "r²SCAN-D4": 300.4, "ωB97M(2)": 335.8, "CCSD(T)": 331.5}, "agreement": "The 5 values agree on its sign. They span 35 kJ/mol, or 11% of ωB97M-V's.", "its_parts_kJ_per_mol": {"ωB97M-V electronic energy": 352.6, "spin–orbit shift": -0.8, "PBE0-D3(BJ) zero-point energy": -26.7, "heating to 298 K": 6.5}, "PBE0-D3(BJ)_entropy_at_298_K_J_per_mol_K": 163, "ωB97M-V_Gibbs_energy_at_1_bar_kJ_per_mol": {"298 K": 283, "500 K": 250, "700 K": 217}, "D3(BJ)_dispersion's_part_of_PBE0's_value_kJ_per_mol": 5.7}, "the_broken_bond_in_PBE0-D3(BJ)": {"ligand": "OMe", "distances_Å": {"P–O": 1.635}, "bond_order": 0.86, "relaxed_force_constant_N_per_m": 438, "ligand's_intrinsic_charge_e": -0.38, "ligand's_Bader_charge_e": -0.76, "electronic_energy_to_part_the_unrelaxed_fragments_kJ_per_mol": 338, "their_relaxation_afterwards_kJ_per_mol": {"the rest": 0, "the ligand": -6}}, "ceilings_on_the_rate": {"method": "A rough ceiling, as no path was searched: the equilibrium constant, times the rate at which the two products would rejoin if every collision of hard spheres 5 Å across did so, and at most kT/h. A barrier to rejoining, a change of spin or the need to line up makes the real rate lower, perhaps by powers of ten. It's the forward rate alone, in the high-pressure limit, so a small molecule at a reactor's pressure can be far slower, and a surface far faster. The rates aren't checked against measurements, and an error of 10 kJ/mol changes one 8-fold at 300 °C. The methods share their entropies, whose error can be tenfold too, and isn't in the spread.", "200 °C": {"log10_of_the_rate_per_s": {"ωB97M-V": -18.1, "PBE0-D3(BJ)": -15.8, "r²SCAN-D4": -14.6, "ωB97M(2)": -18.5, "CCSD(T)": -18.1}, "spread_across_methods_in_powers_of_ten": 3.9, "in_ωB97M-V": {"set_by": "the products' parting", "ΔH_kJ_per_mol": 332, "log10_of_the_prefactor_of_exp(−ΔH/RT)_per_s": 18.6}}, "300 °C": {"log10_of_the_rate_per_s": {"ωB97M-V": -11.7, "PBE0-D3(BJ)": -9.8, "r²SCAN-D4": -8.9, "ωB97M(2)": -12.1, "CCSD(T)": -11.7}, "spread_across_methods_in_powers_of_ten": 3.2, "in_ωB97M-V": {"set_by": "the products' parting", "ΔH_kJ_per_mol": 332, "log10_of_the_prefactor_of_exp(−ΔH/RT)_per_s": 18.6}}, "400 °C": {"log10_of_the_rate_per_s": {"ωB97M-V": -7.2, "PBE0-D3(BJ)": -5.7, "r²SCAN-D4": -4.8, "ωB97M(2)": -7.6, "CCSD(T)": -7.2}, "spread_across_methods_in_powers_of_ten": 2.8, "in_ωB97M-V": {"set_by": "the products' parting", "ΔH_kJ_per_mol": 332, "log10_of_the_prefactor_of_exp(−ΔH/RT)_per_s": 18.5}}}, "species": [{"species": "PH2(OMe)", "name": "methoxyphosphine", "formula": "CH5OP", "spin": "singlet", "starts_relaxed": {"by the learned potential": 24, "by DFT, until clearly higher": 3}, "in_PBE0-D3(BJ)": {"bonds_to_the_centre": [{"ligand": "H", "count": 2, "distances_Å": {"P–H": 1.433}, "bond_order": 0.94, "relaxed_force_constant_N_per_m": 305, "ligand's_intrinsic_charge_e": -0.05}, {"ligand": "OMe", "count": 1, "distances_Å": {"P–O": 1.635}, "bond_order": 0.86, "relaxed_force_constant_N_per_m": 438, "ligand's_intrinsic_charge_e": -0.38}], "angles_degrees": {"H–P–H": [91], "H–P–O": [100]}, "centre's_charge_e": {"intrinsic": 0.49, "Bader": 1.82}, "dipole_moment_D": 1.84, "highest_filled_level_eV": -7.52, "orbital_gap_eV": 7.14, "zero_point_energy_kJ_per_mol": 157.4, "entropy_at_298_K_J_per_mol_K": 283, "strongest_harmonic_infrared_bands_[cm⁻¹,km/mol]": [[763, 71], [972, 63], [1116, 175], [2310, 201], [3016, 40]], "atoms_Å": "P 0.000 0.000 0.000; H -0.263 -0.836 1.134; H 0.067 1.160 0.839; C 2.462 -0.274 0.901; O 1.594 -0.295 -0.213; H 2.453 0.711 1.381; H 3.467 -0.493 0.543; H 2.165 -1.027 1.638"}}, {"species": "PH2", "name": "phosphorus dihydride", "formula": "H2P", "spin": "doublet", "⟨S²⟩_in_ωB97M-V": 0.753, "starts_relaxed": {"by the learned potential": 8, "by DFT, until clearly higher": 3}, "in_PBE0-D3(BJ)": {"bonds_to_the_centre": [{"ligand": "H", "count": 2, "distances_Å": {"P–H": 1.423}, "bond_order": 1.0, "relaxed_force_constant_N_per_m": 329, "ligand's_intrinsic_charge_e": 0.01}], "angles_degrees": {"H–P–H": [91]}, "centre's_charge_e": {"intrinsic": -0.02, "Bader": 1.03}, "centre's_intrinsic_spin_population": 1.05, "dipole_moment_D": 0.58, "highest_filled_level_eV": -7.24, "orbital_gap_eV": 4.13, "zero_point_energy_kJ_per_mol": 35.3, "entropy_at_298_K_J_per_mol_K": 213, "strongest_harmonic_infrared_bands_[cm⁻¹,km/mol]": [[1116, 17], [2388, 48], [2398, 57]], "atoms_Å": "P 0.000 0.000 0.000; H -0.328 -0.285 1.355; H 1.155 -0.830 0.067"}}, {"species": "OMe", "name": "methoxyl radical", "formula": "CH3O", "smiles": "C[O]", "spin": "doublet", "⟨S²⟩_in_ωB97M-V": 0.754}], "run_times": ["search over shapes, conformers and spins, with the learned potential OrbMol-v2, 3 runs (3 to 8 atoms): 6 to 19 s each on 4 vCPUs (AMD EPYC).", "PBE0-D3(BJ) relaxations and vibrations, in the DFT code, 3 runs (3 to 8 atoms): 12 to 52 s each on 4 vCPUs (AMD EPYC).", "single points in four functionals, with PBE0's charges and bond orders, in the DFT code, 3 runs (3 to 8 atoms): 11 to 41 s each on 4 vCPUs (AMD EPYC).", "CCSD(T) in a triple-zeta basis, and MP2 in a quadruple-zeta one, in the DFT code (8 atoms): 16 s on 8 vCPUs (AMD EPYC).", "CCSD(T) in a triple-zeta basis, and MP2 in a quadruple-zeta one, in the DFT code, 2 runs (3 to 5 atoms): 4 to 16 s each on 4 vCPUs (AMD EPYC).", "PBE0-D3(BJ) single points of the two unrelaxed fragments, in the DFT code (3 atoms): 8 s on 4 vCPUs (AMD EPYC)."]}